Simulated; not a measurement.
{"formula": "Ca4Ta6O19", "space_group": "I23", "property": "refractive index and optical absorption", "method": {"name": "r²SCAN by independent particles, moved to HSE06's gap, without excitons, local fields, phonons or spin–orbit coupling", "program": "dft", "known_error": "In our tests on 54 crystals with direct gaps over 1.2 eV, it missed the refractive index measured below the gap by 3% on average, while Abbe numbers were about a quarter too high, and absorption near the edge was often only half the measured."}, "notes": ["The onsets share the error of HSE06's gap. In our tests on 35 oxides of early transition metals to which it gave over 4 eV, HSE06's gap was always wider than the measured one, mostly an edge of absorption, by 1.0 eV on average.", "The remaining notes are on the crystal's structure and ground state.", "In a wide-gap oxide of Ti, V, Nb, Ta, Mo or W, the gap in r²SCAN is typically 0 to 15% below the measured edge of absorption, by our tests."], "structure": {"cell": {"a": 9.258}, "sites": [["Ca", "8c", 0.1408, 0.1408, 0.1408], ["Ta", "12e", 0.167, 0.5, 0], ["O", "2a", 0, 0, 0], ["O", "12d", 0.3621, 0, 0], ["O", "24f", 0.0239, 0.2866, 0.3278]], "relaxed_in": "r²SCAN", "starting_structure": "a calculated one from the Alexandria database"}, "values": {"refractive_index_at_long_wavelengths": 1.99, "electronic_permittivity": 3.97, "refractive_index_at_589_nm": 2.04, "abbe_number": 31, "onset_of_direct_absorption_at_1_per_μm_eV": 4.55, "onset_above_band_gap_eV": 0.23, "onset_of_direct_absorption_at_10_per_μm_eV": 5.27, "direct_absorption_at_589_nm_per_μm": 0, "efficiency_of_an_ideal_solar_cell_0.5_μm_thick_by_direct_absorption_percent": 0.0}, "ground_state": {"method": "r²SCAN", "program": "dft", "energy_above_hull_meV_per_atom": 117, "magnetic_order": "none"}, "notes_on_the_results": {"notes": ["Every transition is moved up by 1.02 eV, which makes the least direct gap 4.33 eV, as in HSE06. That is also its band gap.", "The transition across r²SCAN's least direct gap, at Γ, is forbidden or nearly so: its Kane energy 2|p|²/m is under 0.01 eV. The first transition at that point whose mean Kane energy is 1 eV or more lies 0.24 eV higher.", "Up to 11 eV, the mean ε₂, smoothed, has peaks of 5.9 at 6.7 eV, 5.0 at 7.3 eV, 4.1 at 8.6 eV and 4.1 at 10.0 eV."]}, "run_times": {"this_property": ["HSE06 single point with band energies (29 atoms, 3×3×3 k-mesh, bands at 3 k-points): 43 s on 16 vCPUs (AMD EPYC).", "r²SCAN single point with independent-particle optics, 2 runs (29 atoms, 4×4×4 k-mesh): 34 s (1 k-point for the optics, 96 empty bands) and 8.1 min (136 empty bands) on 4 vCPUs (AMD EPYC).", "Together these used 46 vCPU-minutes."]}}